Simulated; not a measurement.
{"formula": "Cu2MgSiSe4", "space_group": "Pmn2_1", "property": "vacancy", "of": {"defect": "Mg vacancy", "charge": 0}, "method": {"name": "r²SCAN supercell, relaxed in a fixed cell", "program": "dft", "known_error": "In 25 pure metals the vacancy's energy was 0.3 eV from the measured one on average and up to 1.1 eV off, and five vacancies other than O's in compounds with a gap were 0.2 to 1.1 eV too low; no alloy or metallic compound was checked, and of magnetic compounds only two oxides, whose O vacancies were 0.3 and 0.9 eV too high."}, "notes": ["It is in a supercell of 64 atoms that repeats every 12.3 Å.", "In the compound the chemical potential of Mg is at most its element's, and wherever it is lower, the vacancy costs less by as much.", "This functional tends to spread holes that may really be localised, with a distortion and a deep level, and no starting structure was made to localise a single one.", "Only the neutral defect was calculated, though in a crystal with a gap a charged one may cost less.", "The remaining notes are on the crystal's structure and ground state.", "r²SCAN puts Cu's and Ag's filled d levels too high, so such a compound's gap is typically 0.6 to 1.1 eV too narrow, and can close."], "caution": "Some of these results are doubtful; see the notes after them.", "values": {"formation_energy_with_its_atom_put_in_its_element_eV": 2.86, "the_same_with_no_atom_moved_eV": 3.26, "element_as": "hcp Mg (space group P6_3/mmc)", "change_of_net_moment_muB": 0.0}, "structure": {"cell": {"a": 7.955, "b": 6.782, "c": 6.514}, "sites": [["Cu", "4b", 0.2474, 0.177, 0], ["Mg", "2a", 0, 0.3461, 0.4889], ["Si", "2a", 0, 0.6764, 0.9913], ["Se", "2a", 0, 0.3533, 0.8868], ["Se", "2a", 0, 0.6967, 0.344], ["Se", "4b", 0.2315, 0.8409, 0.8678]], "relaxed_in": "r²SCAN", "starting_structure": "a measured one from the Crystallography Open Database"}, "ground_state": {"method": "r²SCAN", "program": "dft", "energy_above_hull_meV_per_atom": 14, "magnetic_order": "none"}, "notes_on_the_results": {"notes": ["Relaxing moves the nearest atoms: 4 Se by 0.13 to 0.23 Å inwards.", "The crystal's gap in r²SCAN is 1.34 eV, and the vacancy leaves 2.0 holes in the valence band or near it. Electrons or holes crowd the band of so small a cell, and an estimate of that, 0.29 eV, has been taken off the energy. Even so, the vacancy's energy can lie 0.5 eV from a lone one's.", "A learned potential (PET-OMat) gave DFT its first guess, and found no other low minimum by pushing the atoms around this vacancy. Four further starting structures for DFT had a new bond between two of the vacancy's anions. Those gave no clearly lower form."]}, "run_times": {"this_property": ["The learned potential PET-OMat, relaxations of a supercell with a vacancy (63 atoms, 1 defect position): 38 s on 16 vCPUs (AMD EPYC).", "r²SCAN relaxation in a fixed cell, 6 runs (4 k-points): from 41 s (64 atoms, 5 steps) to 70 s (63 atoms, 8 steps) on 16 vCPUs (AMD EPYC), summing to 5.3 min.", "r²SCAN single point, 11 runs (63 atoms): from 39 s (4 k-points, spin-polarised) to 67 s (16 k-points) on 16 vCPUs (AMD EPYC), summing to 9.2 min.", "r²SCAN single point, 3 runs: from 8 s (16 atoms, 16 k-points) to 79 s (63 atoms, 4 k-points) on 4 vCPUs, summing to 1.9 min.", "Together these used 4.2 vCPU-hours.", "Its runs, timed or not, include those on the perfect crystal, but not any shared ones behind its element's energy."]}}